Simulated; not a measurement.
{"formula": "BaSr4Zn", "space_group": "P4/mmm", "property": "optical response and colour of a metal", "method": {"name": "r²SCAN", "program": "dft", "known_error": "In our tests on 21 metals, its reflectance near 633 nm missed the measured one by 4 percentage points in the median, but by 19 to 28 in copper, TiN and AuAl₂, and in an earlier test by 38 in VN."}, "notes": ["The spectrum is that of independent particles, without local fields or spin–orbit coupling. The free electrons' damping isn't calculated, but taken as 0.1 eV. The transitions between bands are smeared by 0.1 eV, and their lifetimes, which would smooth peaks and dips, are left out.", "A reflectance is a flat surface's at normal incidence, and the colour is that of its mirror reflection in daylight. They and ε are means over polarisations. The film is free-standing and has that mean ε, and the sunlight is AM1.5G. The sphere is far smaller than the wavelength, and a value for a range is a mean over photon energy. The dip is the lowest clear local minimum from 390 to 750 nm, and its place is only rough.", "These are the figures of the magnetic order that is given, and can change much with that order. The plasma energy and colour can be far off if the moments are false.", "The lowest plasmon is taken as the first energy at which ε₁ rises through zero with an ε₂ under 2, or under 5 if that zero is sharp. The strongest peak of energy loss can lie far higher. Over 8 eV ε₁ often grazes zero, so the plasmon can be many eV wide, and another zero could have counted. Its energy hasn't been tested against measurement.", "The remaining notes are on the crystal's structure and ground state.", "r²SCAN can give a metal moments that are too large, or that the real one lacks, and can choose the wrong order."], "caution": "The crystal's structure or ground state is in some doubt; see the notes after the results.", "structure": {"cell": {"a": 4.09, "c": 17.251}, "sites": [["Ba", "1a", 0, 0, 0], ["Sr", "2g", 0, 0, 0.3933], ["Sr", "2h", 0.5, 0.5, 0.2001], ["Zn", "1d", 0.5, 0.5, 0.5]], "relaxed_in": "r²SCAN", "starting_structure": "a calculated one from the Alexandria database"}, "values": {"unscreened_plasma_energy_of_free_electrons_eV": 2.63, "least_unscreened_plasma_energy_over_polarisations_eV": 1.66, "polarisation_of_plasmon_and_onset": "across c", "lowest_plasmon_eV": 8.06, "interband_onset_eV": null, "reflectance_percent": {"450 nm": 43, "550 nm": 63, "633 nm": 66, "650 nm": 65}, "permittivity_at_633_nm": {"ε1": -8.4, "ε2": 8.4}, "dip_in_reflectance": {"wavelength_nm": 730, "reflectance_percent": 59}, "interband_ε2": {"0.5 eV": 41, "0.75 eV": 32, "1 eV": 23, "1.25 eV": 19, "1.5 eV": 14, "2 eV": 7.4, "3 eV": 4.0, "5 eV": 2.3}, "plasmonic_quality_−ε1/ε2_at_633_nm": 1.0, "colour_CIELAB": {"L*": 83, "a*": -3, "b*": 17, "C*": 17}, "sunlight_absorbed_by_an_opaque_piece_percent": 40, "daylight_through_a_10_nm_film_percent": 55, "width_of_hyperbolic_range_eV": 0.0, "absorption_of_a_small_sphere_in_water_um2_per_um3": {"400 to 700 nm": 51, "700 to 1350 nm": 8.5}, "mean_interband_ε2_from_800_to_2500_nm": 25}, "ground_state": {"method": "r²SCAN", "program": "dft", "energy_above_hull_meV_per_atom": 23, "magnetic_order": "ferromagnetic", "kind_of_order_is_decided_in_this_method": false}, "notes_on_the_results": {"notes": ["The free electrons' plasma energy is 2.63 eV (3.0 across c and 1.7 along c). The plasmon is given for light polarised across c, where the crystal conducts best. With the transitions between bands, the lowest plasmon lies at 8.06 eV, where that polarisation's ε₁ rises through zero and ε₂, with the free electrons' part, is 0.47.", "For light polarised across c, the ε₂ of the transitions between bands is already over 1 at 0.3 eV, the lowest energy that is looked at, so no onset is given. A clear window, in which it stays under 1 just above the plasmon, is looked for only where the plasmon lies under 5 eV.", "At 633 nm, depending on the polarisation, it reflects 64% across c and 70% along c, a contrast of 6 points.", "Between 0.5 and 5 eV, a small sphere of it in water absorbs with its most prominent peak at 3.48 eV, where its cross-section for each volume is 100 μm² per μm³ and ε is −2.3 + 2.7i for the polarisation that absorbs most. The sphere's plasmon needs ε₁ near −3.5 and a small ε₂.", "From 4.16 eV to 5.09 eV, ε₁ is negative for one polarisation and positive for another, and that is the widest of several such stretches. But to count as hyperbolic it has to be larger in size than ε₂ in both, and no such range is 0.05 eV wide. Within that stretch it comes nearest at 4.50 eV, where ε is −0.48 + 2.0i across c and 0.53 + 2.3i along c.", "The remaining notes are on the crystal's structure and ground state.", "The magnetic order is undecided, since no order with opposed spins was tried."]}, "run_times": {"this_property": ["r²SCAN single point with independent-particle optics (6 atoms, 288 k-points, 133 bands, k·p interpolation between the k-points, spin-polarised): 3.4 min on 4 vCPUs (AMD EPYC)."]}}